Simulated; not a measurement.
{"material": "amorphous SiO₂/largely crystalline HfO₂ with an oxide layer of 50% B and 50% Mg", "family": "dipole layers between amorphous silica and largely crystalline hafnia", "design": {"dopant": "Mg", "codopant": "B", "share": 50}, "added_cations_1e14_per_cm2": {"B": 3.63, "Mg": 3.63}, "method": "Learned potentials made this structure. NEP89 quenched the two films, and PET-MAD relaxed them, and then, with every mass set to 25 u, melted the middle of the stack at 5000 K, held it at 3200 K for 4.5 ps, cooled it to 1400 K in 9 ps and then to 100 K, and relaxed it. r²SCAN at 500 eV (PAW, Γ point, dipole correction) then relaxed it for up to 12 steps, towards 0.12 eV/Å. Atoms tagged 0 stayed where the potentials put them, and those tagged 2 moved as one body. The undoped stacks' and crystalline oxides' values were calculated beforehand in the DFT code, with the same PAW files. A threshold shift is the vacuum step of a blank, which is the same stack with a layer of HfO₂, less this stack's.", "check_against_measurements": "This method missed its check: for six elements, differences between mean shifts were 0.32 V off, where 0.25 was allowed and predicting no change gives 0.44. That supports a large change's direction, and not its size. The other quantities are unchecked.", "limits": "There is no silicon channel, gate metal or fixed charge, and the layer was put at the interface by hand. The potentials have no explicit long-range electrostatics. PET-MAD's energies favour large dipoles more than r²SCAN's do, so it probably exaggerates differences between layers. The slab's free faces can set its gap. The melt's height is fixed by an assumed volume for each oxide, which the added thickness mostly repeats.", "note": "This is one small glass. Its step scatters from glass to glass by 0.6 to 1.2 V, depending on the layer, so only the mean of many is a prediction. A state's shares are as the DFT code divides it among the atoms, and another division would give other shares.", "zero_of_the_shifts": "The blank only adds HfO₂ to HfO₂, which should shift nothing, yet its vacuum step lies 0.26 ± 0.05 V from that of the stack with no layer, for an unknown cause. So the zero of these shifts is unsure by about that much, and those from the blank were mostly more negative than the measured ones. This layer's mean shift is negative from the blank and positive from the stack with no layer, so the calculation doesn't show which way it moves a threshold.", "threshold_shift_of_all_cells_V": {"mean": -0.23, "standard_error": 0.079, "cells": 127, "mean_from_the_stack_with_no_layer": 0.039}, "r2SCAN": {"vacuum_step_hafnia_less_silica_eV": -0.379, "slab_gap_eV": 4.201, "highest_filled_state_shares": {"Si": 0.0, "O": 0.94, "Hf": 0.05, "Mg": 0.0, "B": 0.0}, "lowest_empty_state_shares": {"Si": 0.0, "O": 0.39, "Hf": 0.61, "Mg": 0.0, "B": 0.0}, "threshold_shift_V": -1.703, "largest_force_left_eV_per_angstrom": 0.114, "dopants": {"B": {"effective_coordination_number": 2.96, "oxygen_bond_angstrom": 1.367, "share_of_its_oxygens_on_Si": 0.42, "share_of_its_oxygens_on_Hf": 0.5}, "Mg": {"effective_coordination_number": 4.37, "oxygen_bond_angstrom": 2.028, "share_of_its_oxygens_on_Si": 0.31, "share_of_its_oxygens_on_Hf": 0.62}}, "Si_O_Si_bridges": 43, "oxygens_on_one_Si": 10, "O_O_bonds": 0}, "structure_from_the_learned_potentials": {"cell_angstrom": [10.5, 10.5, 28.0], "elements": "Si Si Si O O Si O Si O O O O O Si O Si O Si O O O Si O O Si O O O O O Si Si Si O Si Si O Si O O O O Si O Si O O O O O Si Si O O O Si Si O O O Si O O Si O O O O O O O O Hf O O O Hf O O O O O O O O O O O Hf Hf O O O O Hf O Hf Hf Hf Hf Hf O O O O Hf O Hf O Hf Hf O O O O Hf O O Hf O Hf Hf Hf O O Hf Hf O Hf Hf O O O O Hf O O O O O O O O O Mg Mg O B B B B Mg O O O O O O Mg O O O", "tags": "100000100111101010100010000011111100110000011010001111111110111101101000122212212212222111111221112121211212122211211122211221112212212111221221111111111111111111", "positions_angstrom": [[3.898, 6.432, 11.829], [4.351, 6.326, 8.689], [2.448, 8.462, 7.84], [2.838, 4.144, 6.0], [7.627, 9.33, 5.142], [5.653, 1.527, 7.589], [5.064, 0.871, 8.927], [7.677, 0.293, 5.837], [6.146, 0.677, 6.27], [7.206, 1.922, 11.663], [8.124, 7.89, 12.337], [3.915, 6.404, 10.233], [2.603, 5.608, 12.278], [7.079, 5.138, 5.942], [8.612, 10.452, 12.349], [1.261, 4.443, 6.25], [1.11, 3.288, 10.299], [0.442, 7.311, 6.191], [4.754, 9.4, 10.55], [1.574, 8.473, 6.457], [0.241, 3.421, 5.449], [9.214, 2.897, 5.765], [9.105, 5.547, 11.807], [8.537, 1.519, 5.106], [8.112, 7.9, 5.772], [5.745, 7.101, 8.531], [7.882, 7.853, 7.393], [10.353, 6.924, 7.642], [9.332, 4.213, 9.562], [9.918, 2.067, 12.009], [0.304, 7.269, 9.233], [8.632, 1.256, 11.312], [9.488, 7.135, 11.924], [0.873, 5.886, 9.865], [7.291, 6.694, 8.382], [4.309, 4.074, 6.679], [1.408, 0.385, 14.918], [7.708, 9.219, 13.129], [3.362, 9.729, 8.188], [4.557, 2.524, 6.991], [8.149, 4.062, 5.381], [8.451, 0.153, 7.254], [8.473, 1.536, 8.123], [9.88, 7.802, 10.449], [3.96, 10.393, 9.526], [7.405, 5.312, 7.534], [1.444, 8.399, 9.108], [3.285, 7.091, 7.754], [7.002, 2.208, 8.193], [9.685, 7.836, 5.338], [4.662, 9.33, 12.17], [8.303, 5.009, 10.534], [7.847, 6.388, 9.821], [0.789, 4.218, 12.825], [5.286, 5.946, 12.439], [5.589, 4.824, 13.599], [2.367, 0.527, 11.959], [8.886, 1.154, 9.703], [1.995, 2.026, 12.433], [4.376, 4.826, 8.113], [0.817, 2.958, 11.848], [4.374, 4.862, 14.641], [1.614, 9.871, 16.942], [0.439, 4.417, 9.359], [0.984, 4.418, 7.87], [2.769, 0.58, 10.376], [3.713, 0.009, 12.741], [9.368, 2.627, 7.363], [8.112, 9.162, 14.666], [7.318, 6.586, 5.208], [1.026, 5.926, 5.612], [5.529, 4.662, 5.753], [9.088, 1.038, 17.357], [3.849, 6.374, 21.072], [6.336, 1.127, 22.831], [3.849, 9.873, 21.073], [3.984, 3.063, 18.532], [6.379, 6.374, 20.874], [1.132, 6.37, 20.895], [1.336, 8.476, 15.002], [6.335, 4.625, 22.828], [3.537, 1.12, 22.892], [5.078, 1.375, 19.264], [8.776, 8.121, 22.894], [1.091, 4.62, 22.851], [6.336, 8.13, 22.824], [9.106, 2.867, 21.079], [1.759, 5.564, 14.5], [5.336, 10.157, 18.241], [0.804, 9.517, 18.769], [2.472, 1.654, 18.57], [2.423, 8.357, 18.936], [3.919, 6.145, 17.642], [6.378, 9.88, 20.87], [2.388, 6.371, 22.474], [7.616, 5.07, 18.207], [2.03, 6.459, 18.822], [6.945, 3.199, 18.689], [10.223, 1.118, 21.374], [7.911, 5.146, 16.042], [7.629, 9.872, 22.459], [1.387, 6.119, 16.989], [1.133, 9.872, 20.893], [9.211, 1.562, 15.128], [9.372, 4.064, 15.003], [2.388, 2.869, 22.474], [9.15, 6.7, 16.177], [10.22, 4.618, 21.377], [6.503, 6.813, 16.498], [7.629, 6.371, 22.461], [2.388, 9.871, 22.475], [9.105, 9.869, 21.077], [9.59, 9.592, 17.35], [5.25, 4.572, 19.324], [6.38, 2.87, 20.871], [0.845, 2.982, 18.823], [8.197, 3.001, 16.681], [6.949, 10.116, 17.153], [7.628, 2.868, 22.46], [3.536, 8.121, 22.89], [4.967, 4.623, 21.355], [3.071, 5.196, 16.085], [5.951, 6.535, 18.44], [1.133, 2.865, 20.892], [3.851, 2.872, 21.075], [7.966, 8.395, 16.682], [2.393, 1.305, 16.544], [7.942, 1.534, 18.832], [4.966, 8.125, 21.353], [4.968, 1.123, 21.354], [0.393, 2.146, 17.041], [1.092, 8.122, 22.851], [8.775, 4.618, 22.892], [10.238, 4.64, 19.245], [10.222, 8.121, 21.376], [3.004, 3.268, 16.575], [10.45, 1.001, 19.211], [10.431, 7.8, 19.244], [1.092, 1.122, 22.851], [8.778, 1.117, 22.893], [5.58, 3.087, 17.329], [9.106, 6.37, 21.082], [3.535, 4.622, 22.889], [5.131, 8.289, 19.094], [9.085, 6.319, 18.943], [10.278, 0.624, 13.69], [3.668, 7.985, 12.423], [1.408, 9.661, 15.594], [9.006, 2.871, 15.491], [6.641, 3.16, 11.794], [1.711, 5.147, 13.211], [1.65, 8.388, 13.073], [1.116, 10.097, 12.327], [2.424, 4.331, 18.995], [6.093, 9.368, 12.867], [4.087, 0.317, 16.857], [5.731, 3.397, 12.768], [7.704, 7.663, 18.548], [0.374, 6.737, 15.28], [7.016, 4.14, 10.907], [6.965, 5.108, 14.33], [0.141, 7.229, 13.018]]}, "structure_after_r2SCAN": {"cell_angstrom": [10.5, 10.5, 28.0], "elements": "Si Si Si O O Si O Si O O O O O Si O Si O Si O O O Si O O Si O O O O O Si Si Si O Si Si O Si O O O O Si O Si O O O O O Si Si O O O Si Si O O O Si O O Si O O O O O O O O Hf O O O Hf O O O O O O O O O O O Hf Hf O O O O Hf O Hf Hf Hf Hf Hf O O O O Hf O Hf O Hf Hf O O O O Hf O O Hf O Hf Hf Hf O O Hf Hf O Hf Hf O O O O Hf O O O O O O O O O Mg Mg O B B B B Mg O O O O O O Mg O O O", "tags": "100000100111101010100010000011111100110000011010001111111110111101101000122212212212222111111221112121211212122211211122211221112212212111221221111111111111111111", "positions_angstrom": [[3.996, 6.428, 11.806], [4.351, 6.326, 8.689], [2.448, 8.462, 7.84], [2.838, 4.144, 6.0], [7.627, 9.33, 5.142], [5.653, 1.527, 7.589], [5.101, 0.837, 8.914], [7.677, 0.293, 5.837], [6.146, 0.677, 6.27], [7.283, 1.931, 11.7], [8.174, 7.863, 12.35], [3.903, 6.44, 10.214], [2.74, 5.55, 12.25], [7.079, 5.138, 5.942], [8.688, 10.426, 12.229], [1.261, 4.443, 6.25], [1.158, 3.291, 10.279], [0.442, 7.311, 6.191], [4.786, 9.378, 10.534], [1.574, 8.473, 6.457], [0.241, 3.421, 5.449], [9.214, 2.897, 5.765], [9.155, 5.54, 11.784], [8.537, 1.519, 5.106], [8.112, 7.9, 5.772], [5.745, 7.101, 8.531], [7.882, 7.853, 7.393], [10.353, 6.924, 7.642], [9.363, 4.224, 9.544], [9.988, 2.072, 11.978], [0.311, 7.27, 9.228], [8.697, 1.277, 11.287], [9.539, 7.122, 11.912], [0.904, 5.897, 9.86], [7.291, 6.694, 8.382], [4.309, 4.074, 6.679], [1.529, 0.449, 14.797], [7.802, 9.245, 13.066], [3.362, 9.729, 8.188], [4.557, 2.524, 6.991], [8.149, 4.062, 5.381], [8.451, 0.153, 7.254], [8.473, 1.536, 8.123], [9.874, 7.798, 10.427], [3.991, 10.374, 9.519], [7.405, 5.312, 7.534], [1.449, 8.4, 9.106], [3.285, 7.091, 7.754], [7.002, 2.208, 8.193], [9.685, 7.836, 5.338], [4.734, 9.323, 12.159], [8.336, 5.011, 10.522], [7.855, 6.38, 9.812], [0.882, 4.227, 12.79], [5.438, 5.971, 12.299], [5.765, 4.939, 13.543], [2.424, 0.529, 11.94], [8.917, 1.175, 9.678], [2.082, 2.037, 12.4], [4.376, 4.826, 8.113], [0.886, 2.957, 11.833], [4.563, 5.099, 14.578], [1.87, 9.964, 16.809], [0.469, 4.424, 9.366], [0.984, 4.418, 7.87], [2.826, 0.594, 10.361], [3.775, 0.003, 12.716], [9.368, 2.627, 7.363], [8.332, 9.301, 14.562], [7.318, 6.586, 5.208], [1.026, 5.926, 5.612], [5.529, 4.662, 5.753], [9.331, 1.156, 17.262], [4.086, 6.502, 20.914], [6.573, 1.256, 22.674], [4.086, 10.002, 20.916], [4.241, 3.163, 18.342], [6.615, 6.503, 20.717], [1.368, 6.498, 20.738], [1.481, 8.537, 14.911], [6.572, 4.754, 22.671], [3.774, 1.249, 22.734], [5.323, 1.505, 19.101], [9.013, 8.25, 22.737], [1.328, 4.749, 22.694], [6.573, 8.259, 22.667], [9.342, 2.996, 20.922], [1.887, 5.575, 14.454], [5.536, 10.266, 18.109], [1.057, 9.639, 18.632], [2.703, 1.774, 18.395], [2.682, 8.503, 18.818], [4.156, 6.279, 17.53], [6.615, 10.01, 20.713], [2.625, 6.5, 22.317], [7.834, 5.2, 18.097], [2.289, 6.608, 18.73], [7.19, 3.299, 18.567], [10.46, 1.247, 21.217], [8.1, 5.257, 15.952], [7.866, 10.001, 22.302], [1.602, 6.273, 16.91], [1.369, 10.001, 20.736], [9.366, 1.675, 15.05], [9.543, 4.181, 14.877], [2.624, 2.998, 22.317], [9.362, 6.784, 16.139], [10.457, 4.747, 21.22], [6.726, 6.937, 16.385], [7.866, 6.5, 22.304], [2.624, 10.0, 22.318], [9.342, 9.998, 20.92], [9.833, 9.714, 17.196], [5.478, 4.67, 19.168], [6.617, 2.999, 20.714], [1.091, 3.119, 18.66], [8.482, 3.156, 16.643], [7.136, 10.192, 17.029], [7.865, 2.997, 22.303], [3.773, 8.25, 22.733], [5.204, 4.752, 21.198], [3.249, 5.311, 16.026], [6.171, 6.645, 18.334], [1.37, 2.994, 20.735], [4.088, 3.001, 20.918], [8.191, 8.51, 16.609], [2.605, 1.415, 16.375], [8.142, 1.608, 18.71], [5.203, 8.254, 21.196], [5.205, 1.252, 21.197], [0.641, 2.283, 16.873], [1.329, 8.251, 22.694], [9.012, 4.747, 22.735], [10.48, 4.767, 19.093], [10.458, 8.25, 21.219], [3.27, 3.356, 16.395], [10.676, 1.137, 19.044], [10.681, 7.928, 19.086], [1.329, 1.251, 22.694], [9.015, 1.246, 22.736], [5.855, 3.221, 17.162], [9.343, 6.499, 20.925], [3.772, 4.751, 22.732], [5.368, 8.396, 18.966], [9.344, 6.441, 18.764], [10.308, 0.562, 13.683], [3.761, 7.969, 12.432], [1.583, 9.736, 15.483], [9.216, 2.996, 15.405], [6.724, 3.173, 11.825], [1.824, 5.132, 13.18], [1.729, 8.388, 12.995], [1.169, 10.094, 12.265], [2.671, 4.449, 18.784], [6.178, 9.39, 12.834], [4.31, 0.444, 16.716], [5.853, 3.446, 12.824], [7.942, 7.791, 18.443], [0.557, 6.795, 15.239], [7.072, 4.117, 10.891], [7.159, 5.244, 14.219], [0.231, 7.226, 12.958]]}, "run_times": ["melt and quench of 2 cells with the learned potential PET-MAD, 64 runs (162 atoms): 2,674 to 4,575 s each on 4 vCPUs (AMD EPYC, Intel Xeon).", "r²SCAN relaxation, 128 runs (162 atoms): 99 to 1,332 s each on 16 vCPUs (AMD EPYC, Intel Xeon).", "HSE06 single point, 4 runs (162 atoms): 365 to 832 s each on 16 vCPUs (AMD EPYC, Intel Xeon)."]}